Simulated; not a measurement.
{"formula": "C9H9ClN4O", "space_group": "P-1", "property": "band gap", "method": {"name": "HSE06, without phonons or spin–orbit coupling, but for the values that name the coupling", "program": "dft", "known_error": "In our tests on crystals of molecules or rare-gas atoms, HSE06's gap was 2 to 4.6 eV narrower than our G₀W₀'s and 3.8 narrower than one measured band gap, though 0.3 above one edge of absorption."}, "notes": ["HSE06's band edges were sought on its k-mesh, at points where the ground state's bands lie at or near their edges, and where its own levels pointed to a narrower gap. So a place that symmetry doesn't fix is usually taken from those bands, and is only rough.", "Coordinates of k are in the reciprocal axes of the conventional cell."], "structure": {"cell": {"a": 3.844, "b": 11.478, "c": 11.678, "alpha": 116.84, "beta": 91.25, "gamma": 93.46}, "sites": [["C", "2i", 0.0447, 0.1462, 0.3319], ["C", "2i", 0.0568, 0.0858, 0.4193], ["C", "2i", 0.1204, 0.1717, 0.1546], ["C", "2i", 0.1377, 0.5973, 0.8676], ["C", "2i", 0.1569, 0.6147, 0.757], ["C", "2i", 0.2455, 0.4831, 0.865], ["C", "2i", 0.2849, 0.5185, 0.646], ["C", "2i", 0.3757, 0.3883, 0.7545], ["C", "2i", 0.3978, 0.4053, 0.6446], ["H", "2i", 0.0532, 0.8507, 0.4902], ["H", "2i", 0.0361, 0.6709, 0.9537], ["H", "2i", 0.0883, 1.0103, 0.6246], ["H", "2i", 0.1675, 0.9056, 0.0926], ["H", "2i", 0.2306, 0.4674, 0.9494], ["H", "2i", 0.3257, 0.0708, 0.4382], ["H", "2i", 0.292, 0.5327, 0.5608], ["H", "2i", 0.5027, 0.3325, 0.5584], ["H", "2i", 0.4586, 0.0141, 0.8905], ["O", "2i", 0.2116, 0.1537, 0.0478], ["N", "2i", 0.0481, 0.7283, 0.7541], ["N", "2i", 0.0946, 0.7453, 0.645], ["N", "2i", 0.1747, 0.0919, 0.2126], ["N", "2i", 0.3394, 0.9756, 0.1601], ["Cl", "2i", 0.49, 0.7529, 0.2436]], "relaxed_in": "r²SCAN+rVV10", "starting_structure": "a measured one from the Crystallography Open Database"}, "values": {"band_gap_eV": 4.45, "gap_type": "indirect, but nearly direct", "valence_top_at": "near k = (0.27, 0.55, −0.27)", "conduction_bottom_at": "zone-boundary point k = (0.5, −0.5, 0.5)", "least_direct_gap_eV": 4.47, "least_direct_gap_at": "zone-boundary point k = (0.5, −0.5, 0.5)", "band_gap_with_spin_orbit_eV": 4.45}, "ground_state": {"method": "r²SCAN+rVV10", "program": "dft", "energy_above_hull_meV_per_atom": 288, "band_gap_eV": 3.63, "magnetic_order": "none"}, "notes_on_the_results": {"notes": ["Spin–orbit coupling doesn't change the gap in r²SCAN on this structure, and so is taken not to change HSE06's.", "The remaining notes are on the crystal's structure and ground state.", "Its volume ends 8% smaller than in the measured structure from which it began. The calculation leaves out thermal and zero-point expansion."]}, "run_times": {"this_property": ["HSE06 single point with band energies (48 atoms, 16 k-points, bands at 5 k-points): 27 s on 16 vCPUs (AMD EPYC).", "r²SCAN single point, 2 runs (48 atoms): 6 s (20 k-points) and 16 s (90 k-points) on 16 vCPUs (AMD EPYC).", "r²SCAN single point with band energies, 2 runs (48 atoms, 20 k-points): 9 s (bands at 38 k-points) and 21 s (bands at 105 k-points) on 16 vCPUs (AMD EPYC).", "r²SCAN+SOC single point with band energies (48 atoms, 20 k-points, with a search for the band edges over many further k-points): 15 s on 16 vCPUs (AMD EPYC).", "Together these used 25 vCPU-minutes.", "Of these, the runs added for a study of the band edges with spin–orbit coupling (methods run: r²SCAN, r²SCAN+SOC) used 18 vCPU-minutes.", "A calculation may also rest on runs that weren't added for it."]}}